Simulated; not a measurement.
{"formula": "BaAu2Si", "space_group": "Pm", "property": "band gap", "method": {"name": "HSE06, without phonons or spin–orbit coupling", "program": "dft", "known_error": "In our tests HSE06 closed several narrow gaps, of up to 0.3 eV, and an optical one of 0.75 eV. A zero can also be false where the real crystal has a lower symmetry."}, "structure": {"cell": {"a": 4.747, "b": 4.613, "c": 5.092, "beta": 94.24}, "sites": [["Ba", "1a", 0, 0, 0], ["Au", "1a", 0.4838, 0, 0.5206], ["Au", "1b", 0.8225, 0.5, 0.4462], ["Si", "1b", 0.3211, 0.5, 0.5527]], "relaxed_in": "r²SCAN", "starting_structure": "a calculated one from the Alexandria database"}, "values": {"band_gap_eV": 0.0, "band_gap_with_spin_orbit_eV": null}, "ground_state": {"method": "r²SCAN", "program": "dft", "energy_above_hull_meV_per_atom": 73, "band_gap_eV": 0.0, "band_gap_with_spin_orbit_eV": 0.0, "magnetic_order": "none"}, "notes_on_the_results": {"notes": ["HSE06 with spin–orbit coupling wasn't run, since so plain a metal would have no gap with it either."]}, "run_times": {"this_property": ["HSE06 single point with band energies (4 atoms, 128 k-points, bands at 9 k-points): 22 s on 16 vCPUs (AMD EPYC)."]}}